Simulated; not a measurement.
{"formula": "BaMnAgP", "space_group": "P4/nmm", "property": "Bader charges", "method": {"name": "r²SCAN, with Bader's analysis of the density", "program": "our DFT code", "known_error": "In our tests on over 100 crystals, our DFT code's and VASP's mean charges of an element differed by 0.01 e in the median, and by about 0.3 e at most, in perchlorates, where our DFT code's match a calculation with all the electrons."}, "notes": ["A Bader charge is not an oxidation state: in a salt it's usually smaller, and in an alloy it also counts how the atoms share the space.", "Our own script averages the atoms' charges, and gives any maximum of the density on a bond between two like atoms of a non-metal or metalloid to those atoms.", "Electrons between the atoms, as in an electride, count as an atom's unless the density has a maximum there.", "The remaining notes are on the crystal's structure and ground state.", "r²SCAN can give a metal moments that are too large, or that the real one lacks, and can choose the wrong order."], "structure": {"origin_choice": 2, "cell": {"a": 4.009, "c": 11.89}, "sites": [["Ba", "2c", 0.25, 0.25, 0.2607], ["Mn", "2a", 0.75, 0.25, 0], ["Ag", "2b", 0.75, 0.25, 0.5], ["P", "2c", 0.25, 0.25, 0.8828]], "relaxed_in": "r²SCAN", "starting_structure": "a calculated one from the Alexandria database"}, "values": {"mean_charges_e": {"Ba": 1.26, "Mn": 0.77, "Ag": -0.46, "P": -1.57}, "mean_basin_volumes_Å3": {"Ba": 27.8, "Mn": 12.7, "Ag": 27.9, "P": 27.2}}, "ground_state": {"method": "r²SCAN", "program": "our DFT code", "energy_above_hull_meV_per_atom": 70, "magnetic_order": "antiferromagnetic"}, "run_times": {"this_property": ["Our DFT code, r²SCAN single point with Bader charges (8 atoms, 484 k-points, spin-polarised): 1.7 min on 4 vCPUs (Intel Xeon)."]}}